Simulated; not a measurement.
{"material": "Rh(111) on TaN(10−10) (tungsten carbide structure)", "family": "metal films on ceramics with which they would react", "design": {"metal": "Rh(111)", "substrate": "theta-TaN(10-10)"}, "interface": "Rh(111) on TaN(10−10) (tungsten carbide structure)", "metal_structure": "fcc", "model": "A clean film on a clean face, at 0 K. It is strained to a common cell with at least six of its atoms to a layer, and never to a smaller one or a multiple of that, even where the two lattices match, so it usually meets the face at many different sites. The work of adhesion is the work to part them, or twice the metal's surface energy if that is less. The contact angle follows from it by the Young–Dupré equation.", "method": "r²SCAN+rVV10 with PAW at 450 eV, in the DFT code. The learned potential PET-MAD searched for the face's reconstruction and the film's placing, and DFT relaxed the lowest that it found, with the ceramic's lower half held and the film's outer layers rigid. There is no dipole correction. Each material's crystal and surface energy, and an insulator's band edges, were calculated once beforehand, and aren't among this design's timed runs.", "check_against_measurements": {"summary": "This method failed its check. On 45 pairs that would react, changes in the work of adhesion were 1.3 J/m² from those of liquid drops, mostly read at second hand, where 0.45 was allowed and predicting none gives 0.94. Under half of the large changes had the right sign. The drops' works were divided by 0.78, for temperature. A real drop lies on the products of its reaction, while this film lies on the unreacted crystal. The angle was not scored, and the height and any barrier are unchecked.", "properties": {}}, "known_limit": "The work to part is the strained film's, while the metal's surface energy is the unstrained one. The contact angle, the cap on the work of adhesion and any interface energy therefore mix the two, and may be biased where the strain changes the film's area by over 5%, as it does in this cell. The size of that bias wasn't calculated.", "work_of_adhesion_J_per_m2": 2.89, "work_to_part_J_per_m2": 2.89, "work_to_part_before_sides_relax_J_per_m2": 3.25, "work_to_part_by_PET_MAD_J_per_m2": 1.91, "given_back_as_sides_relax_J_per_m2": {"film": 0.29, "ceramic": 0.07}, "contact_angle_degrees": 85, "metal_surface_energy_J_per_m2": 2.67, "ceramic_surface_energy_mean_of_both_faces_J_per_m2": 2.44, "first_layer_above_highest_ceramic_atom_angstrom": 2.02, "first_layer_to_nearest_ceramic_atom": {"Rh–Ta": {"least_angstrom": 2.8, "mean_angstrom": 2.95, "film_atoms": 15, "film_atoms_near_the_least": 14, "near_means_within_angstrom": 0.35}, "Rh–N": {"least_angstrom": 2.05, "mean_angstrom": 2.33, "film_atoms": 15, "film_atoms_near_the_least": 10, "near_means_within_angstrom": 0.35}}, "in_the_top_angstrom_of_a_cell_of_the_bare_face": "1 N and 1 Ta", "area_angstrom2": 84.4, "film_principal_strains": [-0.0335, -0.0633], "angle_as_laid_between_film_shortest_in_plane_bond_and_face_shortest_repeat_degrees": 27.0, "k_mesh": [3, 3, 1], "crystals": ["TaN is indexed in P-6m2, with a = 2.930 Å, c = 2.880 Å, as DFT relaxed it. It started from the Crystallography Open Database's entry 1538016, which PET-MAD relaxed first."], "structure_relaxed_by_PET_MAD": {"cell_angstrom": [[-2.93, -8.64, 0.0], [8.789, -2.88, 0.0], [0.0, 0.0, 28.424]], "elements": ["Ta", "Ta", "Ta", "Ta", "Ta", "Ta", "Ta", "Ta", "Ta", "Ta", "N", "N", "N", "N", "N", "N", "N", "N", "N", "N", "Ta", "Ta", "Ta", "Ta", "Ta", "Ta", "Ta", "Ta", "Ta", "Ta", "N", "N", "N", "N", "N", "N", "N", "N", "N", "N", "Ta", "Ta", "Ta", "Ta", "Ta", "Ta", "Ta", "Ta", "Ta", "Ta", "N", "N", "N", "N", "N", "N", "N", "N", "N", "N", "Ta", "Ta", "Ta", "Ta", "Ta", "Ta", "Ta", "Ta", "Ta", "Ta", "N", "N", "N", "N", "N", "N", "N", "N", "N", "N", "Rh", "Rh", "Rh", "Rh", "Rh", "Rh", "Rh", "Rh", "Rh", "Rh", "Rh", "Rh", "Rh", "Rh", "Rh", "Rh", "Rh", "Rh", "Rh", "Rh", "Rh", "Rh", "Rh", "Rh", "Rh", "Rh", "Rh", "Rh", "Rh", "Rh", "Rh", "Rh", "Rh", "Rh", "Rh", "Rh", "Rh", "Rh", "Rh", "Rh", "Rh", "Rh", "Rh", "Rh", "Rh", "Rh", "Rh", "Rh", "Rh", "Rh", "Rh", "Rh", "Rh", "Rh", "Rh", "Rh", "Rh", "Rh", "Rh", "Rh"], "positions_angstrom": [[4.371, -10.097, 5.958], [4.371, -1.457, 5.958], [1.441, -1.457, 5.958], [4.371, -7.217, 5.958], [1.441, -7.217, 5.958], [-1.488, -7.217, 5.958], [4.371, -4.337, 5.958], [1.441, -4.337, 5.958], [7.301, -7.217, 5.958], [7.301, -4.337, 5.958], [5.835, -8.658, 5.5], [2.905, -8.658, 5.5], [-0.025, -8.658, 5.5], [5.835, -5.778, 5.5], [2.905, -5.778, 5.5], [-0.025, -5.778, 5.5], [5.835, -2.898, 5.5], [2.905, -2.898, 5.5], [-0.025, -2.898, 5.5], [8.764, -2.898, 5.5], [5.86, -8.641, 8.303], [2.93, -8.641, 8.303], [0.0, -8.641, 8.303], [5.86, -5.761, 8.303], [2.93, -5.761, 8.303], [0.0, -5.761, 8.303], [5.86, -2.881, 8.303], [2.93, -2.881, 8.303], [0.0, -2.881, 8.303], [0.0, -0.001, 8.303], [4.395, -7.2, 9.175], [1.465, -7.2, 9.175], [-1.465, -7.2, 9.175], [4.395, -4.32, 9.175], [1.465, -4.32, 9.175], [-1.465, -4.32, 9.175], [4.395, -1.44, 9.175], [1.465, -1.44, 9.175], [7.325, -4.32, 9.175], [4.395, -10.08, 9.175], [4.403, -8.638, 10.862], [1.468, -8.64, 10.858], [-1.457, -8.64, 10.852], [4.391, -5.762, 10.873], [1.466, -5.76, 10.875], [-1.458, -5.758, 10.874], [4.391, -2.88, 10.852], [1.466, -2.88, 10.856], [7.319, -5.762, 10.861], [7.326, -2.88, 10.841], [5.862, -7.202, 11.724], [2.934, -7.202, 11.71], [0.01, -7.206, 11.706], [5.848, -4.329, 11.681], [2.926, -4.317, 11.703], [0.001, -4.322, 11.708], [2.94, -10.08, 11.679], [2.933, -1.442, 11.71], [-0.005, -1.445, 11.675], [5.879, -10.073, 11.681], [5.885, -8.639, 13.477], [2.949, -8.658, 13.434], [0.013, -8.651, 13.463], [5.838, -5.76, 13.475], [2.923, -5.768, 13.484], [0.01, -5.75, 13.487], [5.855, -2.877, 13.399], [2.922, -2.868, 13.458], [-0.018, -2.86, 13.43], [0.009, -0.001, 13.391], [4.376, -7.246, 14.139], [1.466, -7.246, 14.104], [-1.424, -7.234, 14.088], [4.362, -4.287, 14.077], [1.47, -4.274, 14.09], [-1.445, -4.268, 14.134], [4.451, -1.458, 14.081], [1.416, -1.42, 14.072], [7.266, -4.284, 14.024], [4.458, -10.116, 14.014], [3.929, -8.075, 16.047], [5.017, -10.421, 15.966], [7.589, -10.611, 16.1], [1.357, -7.892, 16.076], [3.794, -12.629, 16.009], [6.351, -12.806, 15.973], [8.796, -12.945, 16.405], [2.456, -10.223, 15.998], [2.381, -14.678, 16.409], [4.884, -14.974, 16.039], [7.461, -15.143, 16.06], [1.221, -12.435, 16.088], [6.428, -8.373, 16.425], [6.055, -17.178, 16.401], [-0.172, -14.482, 16.404], [2.7, -7.357, 18.509], [3.856, -9.634, 18.311], [6.39, -9.853, 18.527], [8.944, -10.048, 18.487], [2.524, -11.75, 18.37], [5.053, -11.944, 18.318], [7.565, -12.139, 18.52], [1.339, -9.45, 18.511], [1.142, -13.85, 18.572], [3.696, -14.042, 18.515], [6.214, -14.25, 18.33], [-0.029, -11.576, 18.487], [2.3, -16.176, 18.575], [4.85, -16.354, 18.576], [7.383, -16.546, 18.579], [1.481, -6.508, 20.737], [2.653, -8.812, 20.737], [5.192, -9.004, 20.737], [7.731, -9.196, 20.737], [1.286, -10.924, 20.737], [3.825, -11.116, 20.737], [6.364, -11.308, 20.737], [8.903, -11.5, 20.737], [-0.082, -13.036, 20.737], [2.457, -13.228, 20.737], [4.997, -13.42, 20.737], [7.536, -13.612, 20.737], [1.09, -15.34, 20.737], [3.629, -15.532, 20.737], [6.168, -15.724, 20.737], [3.955, -8.172, 22.924], [5.127, -10.476, 22.924], [7.666, -10.668, 22.924], [1.416, -7.98, 22.924], [3.76, -12.588, 22.924], [6.299, -12.78, 22.924], [8.838, -12.972, 22.924], [2.588, -10.284, 22.924], [2.392, -14.701, 22.924], [4.932, -14.893, 22.924], [7.471, -15.085, 22.924], [1.22, -12.396, 22.924], [6.494, -8.364, 22.924], [6.103, -17.197, 22.924], [-0.147, -14.509, 22.924]]}, "structure_relaxed_by_DFT": {"cell_angstrom": [[-2.93, -8.64, 0.0], [8.789, -2.88, 0.0], [0.0, 0.0, 28.424]], "elements": ["Ta", "Ta", "Ta", "Ta", "Ta", "Ta", "Ta", "Ta", "Ta", "Ta", "N", "N", "N", "N", "N", "N", "N", "N", "N", "N", "Ta", "Ta", "Ta", "Ta", "Ta", "Ta", "Ta", "Ta", "Ta", "Ta", "N", "N", "N", "N", "N", "N", "N", "N", "N", "N", "Ta", "Ta", "Ta", "Ta", "Ta", "Ta", "Ta", "Ta", "Ta", "Ta", "N", "N", "N", "N", "N", "N", "N", "N", "N", "N", "Ta", "Ta", "Ta", "Ta", "Ta", "Ta", "Ta", "Ta", "Ta", "Ta", "N", "N", "N", "N", "N", "N", "N", "N", "N", "N", "Rh", "Rh", "Rh", "Rh", "Rh", "Rh", "Rh", "Rh", "Rh", "Rh", "Rh", "Rh", "Rh", "Rh", "Rh", "Rh", "Rh", "Rh", "Rh", "Rh", "Rh", "Rh", "Rh", "Rh", "Rh", "Rh", "Rh", "Rh", "Rh", "Rh", "Rh", "Rh", "Rh", "Rh", "Rh", "Rh", "Rh", "Rh", "Rh", "Rh", "Rh", "Rh", "Rh", "Rh", "Rh", "Rh", "Rh", "Rh", "Rh", "Rh", "Rh", "Rh", "Rh", "Rh", "Rh", "Rh", "Rh", "Rh", "Rh", "Rh"], "positions_angstrom": [[4.371, -10.097, 5.958], [4.371, -1.457, 5.958], [1.441, -1.457, 5.958], [4.371, -7.217, 5.958], [1.441, -7.217, 5.958], [-1.488, -7.217, 5.958], [4.371, -4.337, 5.958], [1.441, -4.337, 5.958], [7.301, -7.217, 5.958], [7.301, -4.337, 5.958], [5.835, -8.658, 5.5], [2.905, -8.658, 5.5], [-0.025, -8.658, 5.5], [5.835, -5.778, 5.5], [2.905, -5.778, 5.5], [-0.025, -5.778, 5.5], [5.835, -2.898, 5.5], [2.905, -2.898, 5.5], [-0.025, -2.898, 5.5], [8.764, -2.898, 5.5], [5.86, -8.641, 8.303], [2.93, -8.641, 8.303], [0.0, -8.641, 8.303], [5.86, -5.761, 8.303], [2.93, -5.761, 8.303], [0.0, -5.761, 8.303], [5.86, -2.881, 8.303], [2.93, -2.881, 8.303], [0.0, -2.881, 8.303], [0.0, -0.001, 8.303], [4.395, -7.2, 9.175], [1.465, -7.2, 9.175], [-1.465, -7.2, 9.175], [4.395, -4.32, 9.175], [1.465, -4.32, 9.175], [-1.465, -4.32, 9.175], [4.395, -1.44, 9.175], [1.465, -1.44, 9.175], [7.325, -4.32, 9.175], [4.395, -10.08, 9.175], [4.403, -8.639, 10.859], [1.466, -8.64, 10.854], [-1.459, -8.639, 10.85], [4.39, -5.761, 10.872], [1.465, -5.76, 10.874], [-1.458, -5.758, 10.872], [4.39, -2.881, 10.85], [1.466, -2.88, 10.853], [7.317, -5.761, 10.859], [7.324, -2.88, 10.842], [5.86, -7.2, 11.726], [2.931, -7.203, 11.708], [0.006, -7.202, 11.708], [5.847, -4.322, 11.691], [2.925, -4.317, 11.707], [-0.001, -4.316, 11.708], [2.935, -10.081, 11.686], [2.931, -1.44, 11.713], [-0.005, -1.44, 11.683], [5.874, -10.075, 11.691], [5.872, -8.644, 13.462], [2.937, -8.654, 13.403], [0.008, -8.647, 13.431], [5.846, -5.757, 13.46], [2.923, -5.764, 13.475], [0.007, -5.755, 13.478], [5.855, -2.88, 13.385], [2.924, -2.873, 13.429], [-0.008, -2.865, 13.402], [0.007, -0.001, 13.378], [4.378, -7.248, 14.082], [1.465, -7.251, 14.054], [-1.437, -7.239, 14.055], [4.371, -4.285, 14.046], [1.465, -4.271, 14.046], [-1.45, -4.271, 14.087], [4.443, -1.459, 14.083], [1.42, -1.422, 14.07], [7.276, -4.284, 14.019], [4.442, -10.117, 14.013], [3.942, -8.061, 15.955], [5.012, -10.415, 15.958], [7.592, -10.605, 16.031], [1.366, -7.882, 15.998], [3.804, -12.634, 15.987], [6.342, -12.8, 15.971], [8.797, -12.944, 16.311], [2.468, -10.227, 16.001], [2.376, -14.659, 16.352], [4.872, -14.98, 15.961], [7.456, -15.14, 15.981], [1.225, -12.429, 16.023], [6.428, -8.375, 16.363], [6.057, -17.176, 16.349], [-0.172, -14.474, 16.35], [2.704, -7.34, 18.438], [3.856, -9.619, 18.291], [6.397, -9.837, 18.461], [8.949, -10.029, 18.426], [2.529, -11.742, 18.314], [5.063, -11.937, 18.279], [7.582, -12.132, 18.442], [1.33, -9.435, 18.433], [1.139, -13.849, 18.514], [3.688, -14.041, 18.461], [6.21, -14.247, 18.295], [-0.025, -11.565, 18.398], [2.308, -16.164, 18.501], [4.852, -16.354, 18.5], [7.386, -16.544, 18.514], [1.482, -6.506, 20.677], [2.654, -8.81, 20.677], [5.193, -9.002, 20.677], [7.732, -9.194, 20.677], [1.286, -10.922, 20.677], [3.826, -11.114, 20.677], [6.365, -11.306, 20.677], [8.904, -11.498, 20.677], [-0.081, -13.034, 20.677], [2.458, -13.226, 20.677], [4.997, -13.418, 20.677], [7.537, -13.61, 20.677], [1.091, -15.338, 20.677], [3.63, -15.53, 20.677], [6.169, -15.722, 20.677], [3.956, -8.17, 22.864], [5.128, -10.474, 22.864], [7.667, -10.666, 22.864], [1.416, -7.978, 22.864], [3.76, -12.586, 22.864], [6.3, -12.778, 22.864], [8.839, -12.97, 22.864], [2.588, -10.282, 22.864], [2.393, -14.698, 22.864], [4.932, -14.89, 22.864], [7.472, -15.082, 22.864], [1.221, -12.394, 22.864], [6.495, -8.362, 22.864], [6.104, -17.194, 22.864], [-0.146, -14.506, 22.864]]}, "notes_on_the_results": {"warnings": ["By PET-MAD's energies of known phases, these two would react, by 0.14 eV an atom. This is their contact before any new phase has grown."]}, "run_times": ["search of a film's placings with PET-MAD (140 atoms): 104 s on 16 vCPUs (AMD EPYC).", "r²SCAN+rVV10 relaxation of a slab, 5 runs (60 to 140 atoms): 25 to 1,068 s each on 16 vCPUs (AMD EPYC, Intel Xeon)."]}